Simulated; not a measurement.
{"formula": "LuTa3O9", "space_group": "Pnma", "property": "lattice thermal conductivity", "of": {"temperature_K": 600}, "method": {"name": "the phonons' Boltzmann equation with three-phonon, four-phonon and isotope scattering, and wave-like tunnelling between branches, on forces from r²SCAN", "program": "The DFT code, phono3py 4.13 and FourPhonon 1.3, with our own scripts for the force constants", "known_error": "In our test of r²SCAN near 300 K on 7 crystals with such strongly damped phonons, it was typically a factor of 1.4 from the measured value, and mostly too low."}, "notes": ["The crystal is taken as perfectly ordered, and any mixing of its elements on one kind of site, as in a solid solution, would usually lower the conductivity, and greatly if their masses differ widely.", "The conductivity is a mean over directions, for the perfect lattice as it is at 0 K, whether or not that survives to this temperature.", "The force constants were fitted to the forces in 36 randomly displaced supercells, with Born charges found by perturbation theory with r²SCAN.", "The strongest bonds set the cubic forces' share, which says little of a loosely held atom.", "The carriers' medians are weighted by the heat that each mode carries, and that of the free path needn't be the product of the other two. These medians follow whichever modes still carry the heat, so more scattering can raise them.", "Branches are counted from the lowest at each wavevector.", "The phonons' mesh has 75 wavevectors, and a listed mode's share of the heat is that of all its equivalent wavevectors together. The modes nearest Γ also stand for the longer waves that the mesh misses, so their shares, and those of the lowest frequencies, depend on the mesh.", "Tunnelling between branches is in the conductivity, and is left out of the shares of the heat and of the medians.", "An element's sites are numbered in the order in which the structure lists them.", "Wavevectors q are in the reciprocal axes of the conventional cell.", "The values leave out spin–orbit coupling.", "The remaining notes are on the crystal's structure and ground state.", "In a wide-gap oxide of Ti, V, Nb, Ta, Mo or W, the gap in r²SCAN is typically 0 to 15% below the measured edge of absorption, by our tests."], "caution": "Some of these results are doubtful; see the notes after them.", "values": {"conductivity_W_per_m_K": 2.5, "conductivity_by_axis_W_per_m_K": {"a": 2.3, "b": 3.3, "c": 2.0}, "isotopically_pure_conductivity_W_per_m_K": 2.5, "conductivity_in_100_nm_grains_W_per_m_K": 2.3, "conductivity_by_axis_within_one_100_nm_grain_W_per_m_K": {"a": 2.1, "b": 3.0, "c": 1.8}, "frequency_below_which_heat_is_carried_in_100_nm_grains_cm-1": {"50%": 68, "90%": 337}, "percent_of_heat_by_the_lowest_three_branches_in_100_nm_grains": 44, "lattice_thermal_diffusivity_mm2_per_s": 0.76, "isochoric_heat_capacity_MJ_per_m3_K": 3.32, "heat_carriers": {"median_free_path_nm": 9.6, "median_speed_km_per_s": 2.5, "median_lifetime_ps": 3.2, "percent_of_heat_capacity_that_carries_half_the_heat": 0.76}, "frequency_below_which_heat_is_carried_cm-1": {"50%": 65, "90%": 288}, "percent_of_heat_by_frequency_cm-1": {"0 to 50": 32, "50 to 100": 38, "100 to 150": 12, "150 to 200": 5, "200 to 250": 2, "250 to 300": 1, "300 to 350": 1, "350 to 400": 1, "400 to 450": 1, "450 to 500": 1, "over 500": 5}, "percent_of_heat_by_branch": {"1": 20, "2": 23, "3": 7, "4": 5, "5": 4, "6": 4, "7 to 156": 36}, "modes_that_carry_the_most_heat": [{"branch": 2, "at": "q = (0, 0, 1/3)", "equivalent_wavevectors": 2, "frequency_cm-1": 28, "speed_km_per_s": 3.0, "lifetime_ps": 20, "percent_of_heat": 4.2}, {"branch": 2, "at": "q = (1/5, 0, 0)", "equivalent_wavevectors": 2, "frequency_cm-1": 35, "speed_km_per_s": 3.2, "lifetime_ps": 16, "percent_of_heat": 4.1}, {"branch": 1, "at": "q = (0, 1/5, 1/3)", "equivalent_wavevectors": 4, "frequency_cm-1": 39, "speed_km_per_s": 3.0, "lifetime_ps": 12, "percent_of_heat": 3.9}, {"branch": 3, "at": "q = (0, 1/5, 0)", "equivalent_wavevectors": 2, "frequency_cm-1": 57, "speed_km_per_s": 5.8, "lifetime_ps": 5.5, "percent_of_heat": 3.8}, {"branch": 5, "at": "q = (0, 1/5, 1/3)", "equivalent_wavevectors": 4, "frequency_cm-1": 68, "speed_km_per_s": 4.9, "lifetime_ps": 3.5, "percent_of_heat": 3.1}, {"branch": 2, "at": "q = (0, 1/5, 0)", "equivalent_wavevectors": 2, "frequency_cm-1": 27, "speed_km_per_s": 2.9, "lifetime_ps": 18, "percent_of_heat": 3.1}, {"branch": 1, "at": "q = (1/5, 1/5, 0)", "equivalent_wavevectors": 4, "frequency_cm-1": 41, "speed_km_per_s": 2.8, "lifetime_ps": 8.5, "percent_of_heat": 2.7}, {"branch": 2, "at": "q = (1/5, 1/5, 1/3)", "equivalent_wavevectors": 8, "frequency_cm-1": 57, "speed_km_per_s": 3.0, "lifetime_ps": 4.0, "percent_of_heat": 2.5}], "heat_capacity_weighted_anharmonic_linewidth_percent_of_frequency": 5.3, "cubic_forces_at_classical_thermal_displacements_percent_of_harmonic": 17, "four_phonon_percent_of_heat_carrying_phonons_scattering": 11, "tunnelling_percent_of_conductivity": 39}, "structure": {"cell": {"a": 6.365, "b": 7.535, "c": 12.423}, "sites": [["Lu", "4c", 0.0594, 0.25, 0.4651], ["Ta", "4a", 0, 0, 0], ["Ta", "8d", 0.1948, 0.0027, 0.7116], ["O", "4c", 0.1469, 0.25, 0.663], ["O", "4c", 0.3023, 0.25, 0.1903], ["O", "4c", 0.4226, 0.25, 0.4702], ["O", "8d", 0.0075, 0.0505, 0.8423], ["O", "8d", 0.1136, 0.0426, 0.3315], ["O", "8d", 0.2016, 0.534, 0.5344]], "relaxed_in": "r²SCAN", "starting_structure": "a calculated one from the Materials Project"}, "ground_state": {"method": "r²SCAN", "program": "dft", "energy_above_hull_meV_per_atom": 21, "magnetic_order": "none"}, "notes_on_the_results": {"notes": ["The conductivity would be 9% higher without four-phonon scattering, and unchanged in the relaxation-time approximation.", "Our own correction for the longest sound waves, which phono3py's mesh samples poorly, gives 11% of the conductivity.", "The grains' walls are taken to scatter every phonon. The conductivity in grains includes 0.99 W/(m K) of tunnelling, which was calculated again with the walls' scattering added to the modes' widths. The values by axis within one grain include tunnelling.", "Tunnelling isn't calculated again for the mean values without four-phonon scattering and with one isotope of each element, but is held at 0.99 W/(m K).", "By the fitted force constants, the lowest optical mode at Γ is 48 cm⁻¹, moving the atoms mostly along b, with 85% of its kinetic energy on Ta (83% on Ta1) and 12% on Lu; and the lowest mode of the waves that double the cell, at q = (0, 0, 1/2), is 35 cm⁻¹, moving the atoms mostly along b, with 70% of its kinetic energy on Ta (41% on Ta1 and 29% on Ta2), 18% on Lu and 11% on O. Under 40 cm⁻¹ the fit can be off by tens of cm⁻¹, and can hide a weak instability. A mode can be low because its atoms are heavy, so these shares needn't show which atom is held most loosely.", "At 600 K its phonons are strongly damped. Heat then also shifts their frequencies, which is left out, and can change the value by a third or more.", "A separate calculation of its harmonic spectrum, by frozen waves, found no imaginary mode at its own wavevectors.", "The remaining notes are on the crystal's structure and ground state.", "Another structure of this formula, one from the Materials Project in space group P2_1/m, lies 16 meV per atom below the crystal."]}, "run_times": {"this_property": ["Drawing of randomly displaced supercells: 6 s on 4 vCPUs (Intel Xeon).", "r²SCAN single point, 40 runs: from 19 s (156 atoms, 2 k-points) to 2.7 min (260 atoms, 6 k-points) on 16 vCPUs (Intel Xeon), summing to 38 min.", "r²SCAN DFPT permittivity and Born charges with their ground state (52 atoms, 18 k-points, further k-points of its own for the field's response): 82 s on 16 vCPUs (Intel Xeon).", "phono3py and FourPhonon, phonon Boltzmann transport with three-phonon scattering and randomly sampled four-phonon processes, after a fit of force constants to given forces (52 atoms, 75 three-phonon q-points): 9.9 min on 16 vCPUs (AMD EPYC).", "Together these used 13 vCPU-hours."]}}